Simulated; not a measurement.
{"formula": "K2SiH5F", "space_group": "I4mm", "property": "spin–orbit splittings at the band edges", "method": {"name": "r²SCAN with spin–orbit coupling", "program": "dft", "known_error": "In our tests on 11 semiconductors with no atom heavier than tellurium, r²SCAN's split-off energies were typically 5% under the measured ones (in Carrier and Wei, arXiv:cond-mat/0403409), while its gaps are usually too narrow, and its spin splittings have had only one test against measurement (Sakano et al., arXiv:1205.3005)."}, "notes": ["The bands, and so the gap, were made self-consistent with spin–orbit coupling, with no atom moved.", "Coordinates of k are in the reciprocal axes of the conventional cell.", "The remaining notes are on the crystal's structure and ground state.", "The gap in r²SCAN is typically 20 to 30% too narrow, by our tests."], "values": {"r²SCAN_gap_without_the_coupling_eV": 3.32, "r²SCAN_gap_with_the_coupling_eV": 3.32, "valence_top_at": "zone-boundary point k = (0, 0, 1)", "conduction_bottom_at": "Γ", "valence_spin_splitting_meV": 0, "valence_spin_splitting_coefficient_α_eV_Å": "under 0.05", "conduction_spin_splitting_meV": 0, "conduction_spin_splitting_coefficient_α_eV_Å": "under 0.05"}, "structure": {"cell": {"a": 5.488, "c": 7.984}, "sites": [["K", "4b", 0, 0.5, 0], ["Si", "2a", 0, 0, 0.2398], ["H", "2a", 0, 0, 0.042], ["H", "8c", 0.2044, 0.2044, 0.2428], ["F", "2a", 0, 0, 0.463]], "relaxed_in": "r²SCAN", "starting_structure": "a calculated one from the Alexandria database"}, "ground_state": {"method": "r²SCAN", "program": "dft", "energy_above_hull_meV_per_atom": 0, "magnetic_order": "none"}, "notes_on_the_results": {"notes": ["Without the coupling, neither edge is a threefold level that lies clear of the other bands, so no split-off energy is given.", "Spins at the valence edge: the band's two branches lie within 1 meV of each other. Near the zone-boundary point k = (0, 0, 1) they have no splitting that is linear in k, or one with a coefficient under 0.05 eV Å.", "Spins at the conduction edge: the band's two branches lie within 1 meV of each other. Near Γ they have no splitting that is linear in k, or one with a coefficient under 0.05 eV Å. The fit gives about 0.006, which is too small to be resolved here."]}, "run_times": {"this_property": ["r²SCAN+SOC single point with band energies (9 atoms, 75 k-points, with a search for the band edges over many further k-points): 11 s on 16 vCPUs (Intel Xeon)."]}}